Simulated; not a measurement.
{"formula": "CaMgSi", "space_group": "Pnma", "property": "point defect", "of": {"defect": "interstitial H"}, "method": {"name": "r²SCAN supercell at one k-point, searched from several starting structures in PBEsol, corrected for its size, and set against HSE06's band edges", "program": "VASP 6.6.1, with our DFT code for the band edges and the permittivity, and pydefect 0.10.1 for the correction", "known_error": "Hydrogen's levels were 0.07 eV from measured ones on average in eight semiconductors; formation energies were 0.5 eV off for Schottky and Frenkel pairs, nearly all in halides, and a like calculation of neutral oxygen vacancies was 0.8 eV off."}, "notes": ["H₂ is taken as no richer than at 1000 K and 1 bar, and all else is at 0 K."], "caution": "Some of these results are doubtful; see the notes after them.", "structure": {"cell": {"a": 7.473, "b": 4.426, "c": 8.272}, "sites": [["Ca", "4c", 0.0189, 0.25, 0.1811], ["Mg", "4c", 0.1435, 0.25, 0.5639], ["Si", "4c", 0.271, 0.25, 0.8861]], "relaxed_in": "r²SCAN", "starting_structure": "a measured one from the Crystallography Open Database"}, "values": {"host_band_gap_eV": 0.29, "stable_charges": [1, -1], "further_charges_may_be_stable": true, "transition_levels": [{"charges": "+1/-1", "above_valence_band_eV": 0.01, "below_conduction_band_eV": 0.28}], "formation_energy_with_fermi_level_at_valence_band_top_eV": {"+1": 0.95, "-1": 0.97}, "formation_energy_with_fermi_level_in_mid_gap_eV": 0.82, "growth_for_these_energies": {"favours_the_defect": "most", "chemical_potentials_from_elements_at_0_K_eV": {"H": -0.71}, "in_equilibrium_with": ["H₂ gas at 1000 K and 1 bar"]}}, "ground_state": {"method": "r²SCAN", "program": "our DFT code", "energy_above_hull_meV_per_atom": 0, "magnetic_order": "none"}, "notes_on_the_results": {"notes": ["Charges from +1 to −1 were calculated, in a supercell of 48 atoms whose images lie 11.1 Å apart. There, at one mean-value k-point, away from Γ, VASP relaxed eleven defect structures with PBEsol, and then, with r²SCAN, the best at each charge that the defect held. A relaxation stops, often at its first step in the second functional, once it is predicted to gain under 4 meV more in the first or 8 meV in the second, and that gain is counted. One that runs out of steps may have up to 50 meV left. The size correction (after Kumagai and Oba) uses a static permittivity of 24 to 28 by axis, from our DFT code's perturbation theory with r²SCAN. That functional gives this crystal a direct gap of only 0.18 eV, so the permittivity is a rough one, from a coarse k-mesh that avoids the points of high symmetry.", "Aligned by the mean electrostatic potential, HSE06's valence-band top lies 0.13 eV below r²SCAN's, and its conduction-band bottom 0.01 eV above r²SCAN's, whose gap is 0.16 eV with the supercell's settings. Unless it is said below, a deep level stays put while those edges move, so its depth changes by that edge's shift.", "The level (+1/−1) takes more than one electron at once, but there the charge 0 lies 0.00 eV higher by a hydrogen-like estimate, so near that a negative U isn't shown.", "At a charge of +1, it has 1 Si at 1.59 Å. At a charge of −1, it has 1 Mg at 1.86 Å and 3 Ca at 2.15 to 2.28 Å.", "The level (+1/−1) lies so near the valence-band top that the charge +1 may not be stable. Only its likeliest places were calculated, so a lower one may have been missed. Only the nearest neighbours are listed, so longer bonds may be left out.", "The remaining notes are on the crystal's structure and ground state.", "Learned potentials relaxed some other structures of this formula and put them higher, and DFT didn't calculate them, so one may still be lower.", "In r²SCAN, a gap as narrow as this crystal's is often half the real one, or less."]}, "run_times": {"this_property": ["Our DFT code, r²SCAN single point (12 atoms, 45 k-points): 5 s on 4 vCPUs (AMD EPYC).", "Our DFT code, HSE06 single point with band energies, 3 runs (12 atoms, 54 k-points): from 68 s (bands at 2 k-points) to 87 s (bands at 4 k-points) on 16 vCPUs (AMD EPYC), summing to 3.8 min.", "Our DFT code, r²SCAN single point with band energies (12 atoms, 72 k-points, bands at 4 k-points): 8 s on 4 vCPUs (AMD EPYC).", "Our DFT code, r²SCAN DFPT permittivity and Born charges with their ground state (12 atoms, 45 k-points): 84 s on 16 vCPUs (AMD EPYC).", "Our DFT code, r²SCAN DFPT Γ-point phonons with their ground state (12 atoms, 45 k-points): 5.2 min on 16 vCPUs (AMD EPYC).", "pydefect, finite-size charge corrections, 11 runs: 2 s each on 4 vCPUs, summing to 22 s.", "Its runs, timed or not, include those on the perfect crystal, and any on an element, but not those behind its hull of competing phases."]}}